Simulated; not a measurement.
{"material": "amorphous Zn₀.₈Al₀.₂O₁.₁ on GaSb", "family": "amorphous insulators on silicon, germanium and other cubic channels", "design": {"channel": "GaSb", "host": "Zn", "guest": "Al", "share": 0.2, "nitrogen": 0}, "what": "one periodic stack of amorphous Zn₀.₈Al₀.₂O₁.₁ and GaSb(001), with two interfaces", "formula": "Al20Ga48Zn80O122Sb40", "method": "A stack is periodic, with two abrupt interfaces on GaSb(001), and has no native oxide, interlayer, hydrogen or fixed charge. Both of the channel's faces end in Ga. The insulator has just enough extra anions to take the electrons of the faces' cut bonds. The insulator was melted and quenched between the faces by the learned potential PET-MAD, with every mass set to 25 u, under restraints that keep the channel whole, its back bonds free of anions, the anions apart and the film unpolarised. Then r²SCAN relaxed it for up to about eight steps at one k-point, with the channel's inner planes held, and lined up the two sides by the potentials at their atoms. The insulator's edges are medians over 6 cells of the glass alone, which PET-MAD quenched and r²SCAN relaxed. They are from PBE0 with 1/ε∞ of exact exchange, in one snapshot of PET-MAD's zero-point and 300 K vibrations. The channel's edges are HSE06's at r²SCAN's lattice, with the valence edge raised as spin–orbit coupling raises r²SCAN's. The code is our DFT code, but for the channel's lattice and spin–orbit shift and the glass's ε∞, which are VASP's.", "check_against_measurements": {"summary": "This method failed its check, against internal photoemission from one group on 12 channels and photoemission from seven groups on silicon. Between channels, a change in the insulator's conduction edge over the channel's valence edge was 0.68 eV off (root mean square), where 0.5 was allowed and predicting no change gives 0.70. A change of insulator was 0.69 eV off for electrons, against 0.64, and 0.87 for holes, against 0.92. Without silica, both were about twice as far off as predicting no change. Against internal photoemission, the conduction edges of insulators other than silica lay 0.5 eV too low on silicon, on average, and 0.5 eV too high on germanium. Barriers for holes were 0.7 eV too high on average, and Al₂O₃'s and HfO₂'s on silicon 0.9 to 2.3 eV too high. Nine of the alloy channels weren't compared, SiGe among them. The channel's gap, which the barrier for electrons subtracts, is unchecked, as are the density, the permittivity and the bonds.", "properties": {}}, "caveats": ["The potential feels no long-range field, and it sets where the ions near the interface end up, and so the interface's dipole. Melting eight pairs again in r²SCAN moved their mean barriers by up to 0.7 eV, and the standard errors leave that out.", "A stack has a gap if r²SCAN gives it over 0.3 eV at its one k-point. The others are averaged in, and the mean is unsound if they are the majority.", "By our own rule, a cell is partly crystallised if its cations' strongest Bragg peak is over half a perfect crystal's. Glassy ones have 0.15 to 0.4 of it, and some lie between.", "The hybrid's gaps of these glasses can miss those of real films by about 2 eV either way. Silica's is 9.9 eV against a measured 8.9 (Afanas'ev and Stesmans, 2000)."], "this_stack": {"electron_barrier_ev": -0.08, "hole_barrier_ev": 3.485, "r2scan_gap_at_one_k_point_ev": 0.524}, "mean_of_all_stacks": {"electron_barrier_ev": 0.014, "hole_barrier_ev": 3.392, "percent_with_a_gap": 80.0}, "partly_crystallised": false, "strongest_bragg_peak_of_the_cations": 0.12, "mean_atom_of_the_channel_faces": {"bonds_to_insulator_anions": 2.0, "bonds_to_insulator_cations": 0.188, "bonds_along_the_face": 0.0, "share_with_under_four_bonds": 0.0}, "largest_force_left_ev_angstrom": 0.098, "quench_ps": 15.0, "structure_from_learned_potential": {"lattice_angstrom": [[12.272, 0.0, 0.0], [0.0, 12.272, 0.0], [0.0, 0.0, 36.368]], "sites_fractional": [["Ga", 0.9571, 0.9688, 0.4196], ["Ga", 0.2753, 0.2693, 0.4216], ["Ga", 0.048, 0.5117, 0.4177], ["Ga", 0.2207, 0.7339, 0.4134], ["Ga", 0.5501, 0.0446, 0.4291], ["Ga", 0.7559, 0.2242, 0.4247], ["Ga", 0.4616, 0.4619, 0.4249], ["Ga", 0.7818, 0.7606, 0.4257], ["Sb", 0.1359, 0.3653, 0.3753], ["Sb", 0.3896, 0.1244, 0.3837], ["Sb", 0.1123, 0.8776, 0.3761], ["Sb", 0.3807, 0.6238, 0.3815], ["Sb", 0.6266, 0.369, 0.3856], ["Sb", 0.8698, 0.1169, 0.376], ["Sb", 0.6295, 0.8745, 0.3863], ["Sb", 0.8835, 0.6182, 0.382], ["Ga", 0.9984, 0.2473, 0.3368], ["Ga", 0.2536, 0.0029, 0.3392], ["Ga", 0.9955, 0.7447, 0.3362], ["Ga", 0.2552, 0.5033, 0.3371], ["Ga", 0.5035, 0.2515, 0.339], ["Ga", 0.7422, 0.9919, 0.3373], ["Ga", 0.5036, 0.7538, 0.3401], ["Ga", 0.7477, 0.4981, 0.3405], ["Sb", 0.125, 0.125, 0.2953], ["Sb", 0.375, 0.375, 0.2953], ["Sb", 0.125, 0.625, 0.2953], ["Sb", 0.375, 0.875, 0.2953], ["Sb", 0.625, 0.125, 0.2953], ["Sb", 0.875, 0.375, 0.2953], ["Sb", 0.625, 0.625, 0.2953], ["Sb", 0.875, 0.875, 0.2953], ["Ga", 0.0, 0.0, 0.2531], ["Ga", 0.25, 0.25, 0.2531], ["Ga", 0.0, 0.5, 0.2531], ["Ga", 0.25, 0.75, 0.2531], ["Ga", 0.5, 0.0, 0.2531], ["Ga", 0.75, 0.25, 0.2531], ["Ga", 0.5, 0.5, 0.2531], ["Ga", 0.75, 0.75, 0.2531], ["Sb", 0.125, 0.375, 0.2109], ["Sb", 0.375, 0.125, 0.2109], ["Sb", 0.125, 0.875, 0.2109], ["Sb", 0.375, 0.625, 0.2109], ["Sb", 0.625, 0.375, 0.2109], ["Sb", 0.875, 0.125, 0.2109], ["Sb", 0.625, 0.875, 0.2109], ["Sb", 0.875, 0.625, 0.2109], ["Ga", 0.0, 0.25, 0.1687], ["Ga", 0.25, 0.0, 0.1687], ["Ga", 0.0, 0.75, 0.1687], ["Ga", 0.25, 0.5, 0.1687], ["Ga", 0.5, 0.25, 0.1687], ["Ga", 0.75, 0.0, 0.1687], ["Ga", 0.5, 0.75, 0.1687], ["Ga", 0.75, 0.5, 0.1687], ["Sb", 0.125, 0.125, 0.1265], ["Sb", 0.375, 0.375, 0.1265], ["Sb", 0.125, 0.625, 0.1265], ["Sb", 0.375, 0.875, 0.1265], ["Sb", 0.625, 0.125, 0.1265], ["Sb", 0.875, 0.375, 0.1265], ["Sb", 0.625, 0.625, 0.1265], ["Sb", 0.875, 0.875, 0.1265], ["Ga", 0.004, 0.9979, 0.0835], ["Ga", 0.2486, 0.251, 0.0855], ["Ga", 0.9992, 0.4999, 0.0851], ["Ga", 0.248, 0.7555, 0.0813], ["Ga", 0.4979, 0.003, 0.0824], ["Ga", 0.7483, 0.2534, 0.0814], ["Ga", 0.4993, 0.5033, 0.0829], ["Ga", 0.7409, 0.7593, 0.0843], ["Sb", 0.1263, 0.3767, 0.0445], ["Sb", 0.3799, 0.1431, 0.0419], ["Sb", 0.1283, 0.8847, 0.036], ["Sb", 0.3826, 0.6358, 0.0392], ["Sb", 0.6209, 0.3859, 0.0372], ["Sb", 0.8887, 0.1318, 0.0426], ["Sb", 0.6243, 0.8845, 0.0379], ["Sb", 0.8686, 0.6291, 0.0462], ["Ga", 0.0318, 0.239, 0.9983], ["Ga", 0.24, 0.0486, 0.9979], ["Ga", 0.9627, 0.7718, 0.0044], ["Ga", 0.2681, 0.4849, 0.0051], ["Ga", 0.4673, 0.2946, 0.9934], ["Ga", 0.7814, 0.9952, 0.0008], ["Ga", 0.5232, 0.7407, 0.9924], ["Ga", 0.7268, 0.5445, 0.0001], ["O", 0.8106, 0.4974, 0.7604], ["Zn", 0.5297, 0.2786, 0.6241], ["Zn", 0.2624, 0.4561, 0.9313], ["O", 0.2026, 0.2234, 0.8331], ["O", 0.7276, 0.4526, 0.8492], ["Zn", 0.306, 0.8664, 0.6201], ["Al", 0.0071, 0.0482, 0.8871], ["O", 0.2684, 0.529, 0.6062], ["O", 0.7904, 0.2396, 0.729], ["Zn", 0.3489, 0.7275, 0.9161], ["O", 0.2338, 0.3481, 0.5339], ["O", 0.0144, 0.9422, 0.5867], ["Zn", 0.4662, 0.8123, 0.566], ["O", 0.4872, 0.7485, 0.4726], ["Zn", 0.1952, 0.2052, 0.929], ["Zn", 0.5844, 0.6354, 0.4821], ["O", 0.5683, 0.1912, 0.7392], ["O", 0.4562, 0.3632, 0.6636], ["Zn", 0.246, 0.65, 0.5667], ["O", 0.8502, 0.0435, 0.5096], ["O", 0.659, 0.582, 0.5276], ["Zn", 0.4941, 0.8956, 0.7543], ["Zn", 0.3822, 0.5197, 0.5066], ["Al", 0.6933, 0.9663, 0.793], ["O", 0.2361, 0.9721, 0.8018], ["O", 0.676, 0.2783, 0.5142], ["O", 0.3618, 0.3983, 0.8478], ["Zn", 0.8217, 0.6404, 0.6108], ["O", 0.5467, 0.4153, 0.9062], ["O", 0.4607, 0.4511, 0.5482], ["Zn", 0.4461, 0.3009, 0.8835], ["Zn", 0.6444, 0.7572, 0.9243], ["Zn", 0.3491, 0.9034, 0.8311], ["Zn", 0.1427, 0.9284, 0.4724], ["O", 0.9777, 0.7041, 0.9564], ["O", 0.3679, 0.8778, 0.5303], ["O", 0.8418, 0.246, 0.6519], ["Zn", 0.8334, 0.751, 0.8205], ["Al", 0.8961, 0.2612, 0.6966], ["O", 0.3067, 0.0035, 0.9548], ["O", 0.3279, 0.1878, 0.6861], ["O", 0.4101, 0.8001, 0.8723], ["O", 0.3335, 0.5625, 0.7804], ["Zn", 0.5978, 0.515, 0.5721], ["Zn", 0.6944, 0.103, 0.7215], ["O", 0.3511, 0.9521, 0.663], ["Zn", 0.3588, 0.1413, 0.5937], ["O", 0.068, 0.5648, 0.6536], ["O", 0.8677, 0.2535, 0.4568], ["O", 0.3379, 0.3942, 0.4402], ["Al", 0.4904, 0.1069, 0.5117], ["Zn", 0.2396, 0.0602, 0.6788], ["Al", 0.6432, 0.1363, 0.9352], ["O", 0.7544, 0.0851, 0.9608], ["Zn", 0.0543, 0.8144, 0.8434], ["O", 0.5541, 0.2407, 0.8511], ["Al", 0.9369, 0.455, 0.5915], ["O", 0.603, 0.8369, 0.5418], ["Zn", 0.1367, 0.6771, 0.951], ["Zn", 0.8232, 0.1778, 0.8587], ["O", 0.1103, 0.7221, 0.577], ["O", 0.3955, 0.0168, 0.8638], ["Al", 0.7156, 0.926, 0.6628], ["O", 0.6649, 0.1262, 0.4483], ["O", 0.4953, 0.7933, 0.9441], ["Zn", 0.9021, 0.853, 0.9358], ["Al", 0.945, 0.5149, 0.6726], ["O", 0.5597, 0.0418, 0.9109], ["O", 0.0317, 0.7742, 0.5057], ["O", 0.0361, 0.4376, 0.4623], ["Zn", 0.875, 0.8897, 0.5015], ["O", 0.8404, 0.9246, 0.6873], ["Zn", 0.3221, 0.8232, 0.6931], ["O", 0.1339, 0.4363, 0.8259], ["Zn", 0.6418, 0.5176, 0.9302], ["Al", 0.9345, 0.3533, 0.4817], ["Zn", 0.0869, 0.7167, 0.6306], ["O", 0.9627, 0.1999, 0.8885], ["O", 0.0501, 0.9678, 0.8471], ["O", 0.7828, 0.5013, 0.955], ["Al", 0.6599, 0.5771, 0.8498], ["O", 0.2345, 0.7448, 0.6547], ["O", 0.6201, 0.4064, 0.6126], ["Zn", 0.1051, 0.2878, 0.5601], ["Zn", 0.7451, 0.4071, 0.799], ["Zn", 0.7185, 0.1253, 0.5041], ["Zn", 0.4764, 0.715, 0.8345], ["O", 0.7952, 0.0246, 0.7623], ["O", 0.6287, 0.026, 0.6806], ["Al", 0.5619, 0.7099, 0.6955], ["Zn", 0.5379, 0.8787, 0.4962], ["O", 0.17, 0.0485, 0.7306], ["Zn", 0.9102, 0.5686, 0.9367], ["Zn", 0.897, 0.7671, 0.6818], ["Zn", 0.4177, 0.1033, 0.9378], ["Zn", 0.9709, 0.6893, 0.5459], ["O", 0.8643, 0.3343, 0.5827], ["O", 0.5078, 0.4943, 0.4735], ["O", 0.7053, 0.6632, 0.8158], ["O", 0.1446, 0.2969, 0.7443], ["O", 0.2705, 0.6265, 0.5134], ["O", 0.3888, 0.0007, 0.741], ["Al", 0.3242, 0.3089, 0.6602], ["Zn", 0.9983, 0.9887, 0.6881], ["O", 0.7256, 0.2207, 0.9062], ["O", 0.1781, 0.5386, 0.9681], ["Zn", 0.112, 0.734, 0.7306], ["Al", 0.0894, 0.1647, 0.7384], ["O", 0.5846, 0.382, 0.7804], ["Zn", 0.8757, 0.8779, 0.5955], ["O", 0.5996, 0.0626, 0.8075], ["O", 0.1789, 0.353, 0.901], ["Zn", 0.7888, 0.567, 0.4948], ["O", 0.465, 0.2357, 0.4933], ["Zn", 0.6626, 0.3367, 0.8765], ["O", 0.757, 0.8552, 0.9135], ["O", 0.1611, 0.9761, 0.5217], ["O", 0.0381, 0.0286, 0.4566], ["Al", 0.2851, 0.9859, 0.5429], ["Zn", 0.7558, 0.3686, 0.6362], ["O", 0.9867, 0.4968, 0.8986], ["O", 0.6424, 0.6341, 0.726], ["O", 0.5008, 0.1329, 0.6152], ["Zn", 0.2782, 0.1176, 0.8657], ["Zn", 0.5904, 0.7597, 0.6231], ["Zn", 0.1809, 0.567, 0.7936], ["O", 0.8699, 0.8692, 0.4461], ["O", 0.0956, 0.67, 0.8267], ["Zn", 0.8629, 0.8892, 0.7421], ["O", 0.2312, 0.8068, 0.4594], ["O", 0.6847, 0.4357, 0.6917], ["O", 0.3634, 0.1057, 0.5386], ["Al", 0.1055, 0.0352, 0.6052], ["O", 0.9628, 0.2889, 0.9573], ["Zn", 0.1204, 0.4224, 0.7146], ["Zn", 0.3466, 0.7645, 0.4928], ["Zn", 0.6869, 0.7215, 0.7681], ["Zn", 0.1486, 0.3509, 0.4857], ["O", 0.2131, 0.2217, 0.4647], ["Zn", 0.4338, 0.1406, 0.7216], ["O", 0.1539, 0.082, 0.8974], ["O", 0.9096, 0.7901, 0.8637], ["O", 0.359, 0.7346, 0.5926], ["O", 0.8592, 0.7477, 0.7668], ["Al", 0.7467, 0.5384, 0.7194], ["O", 0.9653, 0.3921, 0.6964], ["Zn", 0.8626, 0.1868, 0.9354], ["Zn", 0.4971, 0.0117, 0.6501], ["O", 0.087, 0.5808, 0.7452], ["Zn", 0.0865, 0.8621, 0.5489], ["O", 0.1098, 0.019, 0.6528], ["O", 0.6028, 0.0671, 0.5372], ["O", 0.1497, 0.1601, 0.9785], ["O", 0.7774, 0.2451, 0.8126], ["Zn", 0.7086, 0.7231, 0.548], ["O", 0.6437, 0.8703, 0.7603], ["O", 0.6254, 0.6372, 0.9758], ["O", 0.2104, 0.7899, 0.9282], ["O", 0.8533, 0.4401, 0.5064], ["Zn", 0.4428, 0.5136, 0.8804], ["O", 0.3116, 0.2831, 0.6111], ["O", 0.9875, 0.1522, 0.705], ["Al", 0.2572, 0.9593, 0.7551], ["Zn", 0.5385, 0.083, 0.856], ["Zn", 0.6012, 0.2225, 0.7982], ["O", 0.6703, 0.6505, 0.5977], ["O", 0.516, 0.895, 0.6109], ["O", 0.9028, 0.5722, 0.568], ["O", 0.1335, 0.6247, 0.4348], ["O", 0.7415, 0.8916, 0.8298], ["Zn", 0.1176, 0.0681, 0.8153], ["O", 0.9223, 0.7489, 0.6299], ["Zn", 0.4691, 0.9126, 0.9046], ["O", 0.3543, 0.3858, 0.9769], ["Zn", 0.9684, 0.1286, 0.4907], ["Zn", 0.0137, 0.3429, 0.9081], ["Zn", 0.4508, 0.4623, 0.8003], ["Zn", 0.3155, 0.2381, 0.5048], ["O", 0.4505, 0.7649, 0.719], ["Zn", 0.9359, 0.2169, 0.6128], ["O", 0.0113, 0.9567, 0.9257], ["Zn", 0.8607, 0.1692, 0.7753], ["Zn", 0.7802, 0.3418, 0.5412], ["O", 0.5005, 0.631, 0.6586], ["O", 0.0712, 0.4098, 0.5977], ["O", 0.3379, 0.5751, 0.9101], ["O", 0.8589, 0.032, 0.8759], ["Zn", 0.3602, 0.704, 0.7617], ["O", 0.2122, 0.3986, 0.6693], ["O", 0.8642, 0.491, 0.6334], ["Zn", 0.172, 0.9419, 0.9271], ["Zn", 0.1365, 0.6778, 0.4847], ["Zn", 0.0491, 0.56, 0.8583], ["O", 0.8638, 0.8748, 0.9882], ["Zn", 0.3321, 0.4013, 0.5757], ["O", 0.5178, 0.5674, 0.8365], ["O", 0.8466, 0.801, 0.5466], ["O", 0.0168, 0.2705, 0.512], ["O", 0.4274, 0.8084, 0.796], ["O", 0.2428, 0.8169, 0.7411], ["O", 0.8648, 0.608, 0.6986], ["Al", 0.1577, 0.4708, 0.6313], ["Al", 0.2261, 0.3543, 0.8539], ["Zn", 0.5559, 0.482, 0.6603], ["O", 0.0237, 0.1595, 0.783], ["O", 0.742, 0.9356, 0.6146], ["O", 0.6526, 0.7961, 0.6714], ["O", 0.6492, 0.6323, 0.8937], ["Zn", 0.3514, 0.6401, 0.6372], ["Zn", 0.6298, 0.9735, 0.578], ["O", 0.7345, 0.6797, 0.4655], ["Zn", 0.1114, 0.3029, 0.7958], ["O", 0.0091, 0.8372, 0.7131], ["Zn", 0.9302, 0.6057, 0.7562], ["O", 0.4879, 0.0104, 0.4744], ["Al", 0.8116, 0.8995, 0.8713], ["O", 0.065, 0.168, 0.592], ["Zn", 0.5483, 0.3617, 0.506], ["O", 0.5326, 0.1999, 0.9597], ["O", 0.2477, 0.0023, 0.5911], ["O", 0.3448, 0.209, 0.9073], ["Zn", 0.6356, 0.3318, 0.7303]]}, "structure_after_r2scan": {"lattice_angstrom": [[12.272, 0.0, 0.0], [0.0, 12.272, 0.0], [0.0, 0.0, 36.368]], "sites_fractional": [["Ga", 0.9553, 0.9625, 0.4192], ["Ga", 0.2751, 0.2695, 0.4213], ["Ga", 0.0435, 0.5058, 0.4171], ["Ga", 0.2174, 0.7285, 0.4125], ["Ga", 0.5462, 0.0367, 0.4281], ["Ga", 0.7505, 0.2174, 0.424], ["Ga", 0.4616, 0.4593, 0.4237], ["Ga", 0.78, 0.7549, 0.4255], ["Sb", 0.1353, 0.3628, 0.375], ["Sb", 0.3895, 0.1239, 0.3841], ["Sb", 0.1115, 0.8747, 0.3758], ["Sb", 0.3796, 0.6217, 0.3817], ["Sb", 0.626, 0.3662, 0.3859], ["Sb", 0.8688, 0.1128, 0.3761], ["Sb", 0.6292, 0.8706, 0.3865], ["Sb", 0.8823, 0.615, 0.3821], ["Ga", 0.9966, 0.2448, 0.3367], ["Ga", 0.2538, 0.0032, 0.3393], ["Ga", 0.9935, 0.7424, 0.3359], ["Ga", 0.254, 0.5023, 0.3368], ["Ga", 0.5028, 0.25, 0.3386], ["Ga", 0.7407, 0.9899, 0.337], ["Ga", 0.5024, 0.7522, 0.3397], ["Ga", 0.7464, 0.4964, 0.34], ["Sb", 0.125, 0.125, 0.2953], ["Sb", 0.375, 0.375, 0.2953], ["Sb", 0.125, 0.625, 0.2953], ["Sb", 0.375, 0.875, 0.2953], ["Sb", 0.625, 0.125, 0.2953], ["Sb", 0.875, 0.375, 0.2953], ["Sb", 0.625, 0.625, 0.2953], ["Sb", 0.875, 0.875, 0.2953], ["Ga", 0.0, 0.0, 0.2531], ["Ga", 0.25, 0.25, 0.2531], ["Ga", 0.0, 0.5, 0.2531], ["Ga", 0.25, 0.75, 0.2531], ["Ga", 0.5, 0.0, 0.2531], ["Ga", 0.75, 0.25, 0.2531], ["Ga", 0.5, 0.5, 0.2531], ["Ga", 0.75, 0.75, 0.2531], ["Sb", 0.125, 0.375, 0.2109], ["Sb", 0.375, 0.125, 0.2109], ["Sb", 0.125, 0.875, 0.2109], ["Sb", 0.375, 0.625, 0.2109], ["Sb", 0.625, 0.375, 0.2109], ["Sb", 0.875, 0.125, 0.2109], ["Sb", 0.625, 0.875, 0.2109], ["Sb", 0.875, 0.625, 0.2109], ["Ga", 0.0, 0.25, 0.1687], ["Ga", 0.25, 0.0, 0.1687], ["Ga", 0.0, 0.75, 0.1687], ["Ga", 0.25, 0.5, 0.1687], ["Ga", 0.5, 0.25, 0.1687], ["Ga", 0.75, 0.0, 0.1687], ["Ga", 0.5, 0.75, 0.1687], ["Ga", 0.75, 0.5, 0.1687], ["Sb", 0.125, 0.125, 0.1265], ["Sb", 0.375, 0.375, 0.1265], ["Sb", 0.125, 0.625, 0.1265], ["Sb", 0.375, 0.875, 0.1265], ["Sb", 0.625, 0.125, 0.1265], ["Sb", 0.875, 0.375, 0.1265], ["Sb", 0.625, 0.625, 0.1265], ["Sb", 0.875, 0.875, 0.1265], ["Ga", 0.003, 0.9984, 0.0842], ["Ga", 0.2471, 0.2523, 0.086], ["Ga", 0.9983, 0.5002, 0.0856], ["Ga", 0.2485, 0.7549, 0.0817], ["Ga", 0.4966, 0.0044, 0.0829], ["Ga", 0.7469, 0.2548, 0.0817], ["Ga", 0.499, 0.5035, 0.083], ["Ga", 0.7395, 0.76, 0.0844], ["Sb", 0.1239, 0.3764, 0.0449], ["Sb", 0.377, 0.1427, 0.0425], ["Sb", 0.126, 0.8829, 0.0371], ["Sb", 0.3809, 0.6342, 0.039], ["Sb", 0.6177, 0.3844, 0.0366], ["Sb", 0.8862, 0.1311, 0.0433], ["Sb", 0.621, 0.8854, 0.0382], ["Sb", 0.8665, 0.6269, 0.0466], ["Ga", 0.0289, 0.2369, 0.9999], ["Ga", 0.2351, 0.045, 0.0001], ["Ga", 0.9628, 0.7694, 0.0057], ["Ga", 0.266, 0.4833, 0.0056], ["Ga", 0.4629, 0.2901, 0.9937], ["Ga", 0.7793, 0.9924, 0.0023], ["Ga", 0.5197, 0.7416, 0.9935], ["Ga", 0.7223, 0.5452, 0.001], ["O", 0.797, 0.4867, 0.7609], ["Zn", 0.5247, 0.2619, 0.6215], ["Zn", 0.2562, 0.4498, 0.9321], ["O", 0.197, 0.2099, 0.834], ["O", 0.7217, 0.4432, 0.8473], ["Zn", 0.3112, 0.852, 0.6193], ["Al", 0.0027, 0.0395, 0.8892], ["O", 0.2627, 0.5129, 0.6042], ["O", 0.7815, 0.2258, 0.7297], ["Zn", 0.3533, 0.7216, 0.9147], ["O", 0.2249, 0.3338, 0.5342], ["O", 0.0077, 0.9272, 0.5875], ["Zn", 0.4607, 0.7931, 0.5642], ["O", 0.4826, 0.7408, 0.4736], ["Zn", 0.1921, 0.1975, 0.9309], ["Zn", 0.5827, 0.6296, 0.4814], ["O", 0.5576, 0.179, 0.7382], ["O", 0.4591, 0.3367, 0.6657], ["Zn", 0.2388, 0.6352, 0.5645], ["O", 0.8435, 0.0339, 0.5091], ["O", 0.6552, 0.5753, 0.5278], ["Zn", 0.485, 0.8805, 0.7526], ["Zn", 0.3785, 0.5096, 0.5026], ["Al", 0.6806, 0.9574, 0.7939], ["O", 0.2332, 0.9579, 0.8039], ["O", 0.6693, 0.268, 0.513], ["O", 0.3531, 0.3871, 0.8488], ["Zn", 0.8174, 0.6279, 0.6125], ["O", 0.5424, 0.4051, 0.9052], ["O", 0.4553, 0.4443, 0.5462], ["Zn", 0.4392, 0.2922, 0.8847], ["Zn", 0.6477, 0.7344, 0.9283], ["Zn", 0.3503, 0.8867, 0.8323], ["Zn", 0.1383, 0.9237, 0.4714], ["O", 0.9779, 0.7006, 0.9577], ["O", 0.3629, 0.8659, 0.5298], ["O", 0.8343, 0.231, 0.6519], ["Zn", 0.8122, 0.7465, 0.8209], ["Al", 0.8856, 0.2439, 0.6969], ["O", 0.3011, 0.9982, 0.9573], ["O", 0.3186, 0.1694, 0.6843], ["O", 0.4288, 0.7874, 0.8714], ["O", 0.3214, 0.5474, 0.7803], ["Zn", 0.5921, 0.5047, 0.5711], ["Zn", 0.6844, 0.0909, 0.7224], ["O", 0.3427, 0.9358, 0.6644], ["Zn", 0.3611, 0.1202, 0.5919], ["O", 0.0664, 0.5467, 0.6539], ["O", 0.862, 0.2456, 0.457], ["O", 0.3386, 0.3933, 0.4412], ["Al", 0.4836, 0.0984, 0.5107], ["Zn", 0.2292, 0.0405, 0.68], ["Al", 0.6396, 0.1308, 0.9359], ["O", 0.7513, 0.0817, 0.9618], ["Zn", 0.0492, 0.8063, 0.8477], ["O", 0.5438, 0.2308, 0.8505], ["Al", 0.9279, 0.4417, 0.5915], ["O", 0.5972, 0.8281, 0.5426], ["Zn", 0.1383, 0.6741, 0.9501], ["Zn", 0.8194, 0.1673, 0.8607], ["O", 0.1031, 0.7057, 0.5765], ["O", 0.3906, 0.0028, 0.865], ["Al", 0.7045, 0.9111, 0.6641], ["O", 0.6606, 0.1183, 0.4478], ["O", 0.4917, 0.7852, 0.9445], ["Zn", 0.8961, 0.8487, 0.938], ["Al", 0.943, 0.5, 0.6734], ["O", 0.5576, 0.0354, 0.9113], ["O", 0.0239, 0.7579, 0.5059], ["O", 0.0296, 0.4328, 0.4623], ["Zn", 0.869, 0.8804, 0.5012], ["O", 0.8299, 0.9099, 0.6873], ["Zn", 0.3074, 0.8036, 0.6933], ["O", 0.1247, 0.422, 0.8269], ["Zn", 0.6515, 0.4922, 0.9278], ["Al", 0.9283, 0.3473, 0.4814], ["Zn", 0.0831, 0.7016, 0.6301], ["O", 0.9577, 0.1908, 0.8905], ["O", 0.0449, 0.9597, 0.8491], ["O", 0.7806, 0.4964, 0.9567], ["Al", 0.6491, 0.5638, 0.8499], ["O", 0.2309, 0.732, 0.6522], ["O", 0.613, 0.3928, 0.6116], ["Zn", 0.0948, 0.2724, 0.5588], ["Zn", 0.7345, 0.3886, 0.798], ["Zn", 0.7112, 0.1139, 0.5026], ["Zn", 0.5067, 0.7154, 0.8319], ["O", 0.784, 0.0138, 0.7633], ["O", 0.6199, 0.0135, 0.6813], ["Al", 0.5478, 0.6919, 0.6939], ["Zn", 0.5305, 0.8721, 0.4969], ["O", 0.1615, 0.03, 0.7319], ["Zn", 0.9109, 0.5647, 0.9404], ["Zn", 0.8955, 0.7542, 0.6839], ["Zn", 0.4148, 0.0923, 0.9398], ["Zn", 0.9626, 0.6749, 0.5456], ["O", 0.8546, 0.3214, 0.5829], ["O", 0.5099, 0.4878, 0.4724], ["O", 0.672, 0.6692, 0.8179], ["O", 0.1416, 0.2712, 0.7455], ["O", 0.2655, 0.614, 0.5115], ["O", 0.3815, 0.9896, 0.7417], ["Al", 0.3273, 0.2878, 0.6575], ["Zn", 0.9861, 0.9762, 0.6882], ["O", 0.7207, 0.2153, 0.9063], ["O", 0.1737, 0.535, 0.9687], ["Zn", 0.0957, 0.7389, 0.7407], ["Al", 0.0785, 0.1421, 0.7411], ["O", 0.5737, 0.3681, 0.7796], ["Zn", 0.8672, 0.8661, 0.5963], ["O", 0.5858, 0.0538, 0.8069], ["O", 0.1741, 0.3436, 0.9021], ["Zn", 0.7838, 0.5594, 0.4946], ["O", 0.4569, 0.2278, 0.4935], ["Zn", 0.6556, 0.324, 0.8738], ["O", 0.7521, 0.8418, 0.9152], ["O", 0.1537, 0.9606, 0.5222], ["O", 0.0344, 0.0242, 0.4565], ["Al", 0.2784, 0.9719, 0.5426], ["Zn", 0.7483, 0.3566, 0.6368], ["O", 0.9808, 0.4883, 0.9016], ["O", 0.6339, 0.6203, 0.7244], ["O", 0.504, 0.1116, 0.6139], ["Zn", 0.2757, 0.1052, 0.8682], ["Zn", 0.597, 0.7626, 0.6198], ["Zn", 0.1719, 0.5592, 0.7975], ["O", 0.8684, 0.8626, 0.4462], ["O", 0.1034, 0.6644, 0.8347], ["Zn", 0.8493, 0.879, 0.7435], ["O", 0.2242, 0.8004, 0.459], ["O", 0.6799, 0.4213, 0.6911], ["O", 0.3563, 0.0919, 0.5373], ["Al", 0.0996, 0.0209, 0.6055], ["O", 0.9579, 0.2846, 0.9589], ["Zn", 0.1187, 0.3591, 0.7053], ["Zn", 0.3394, 0.7544, 0.4916], ["Zn", 0.6731, 0.7092, 0.7662], ["Zn", 0.1418, 0.3455, 0.4853], ["O", 0.2079, 0.2197, 0.4634], ["Zn", 0.4239, 0.1272, 0.7207], ["O", 0.1492, 0.0752, 0.899], ["O", 0.8982, 0.7819, 0.8619], ["O", 0.3537, 0.7168, 0.5903], ["O", 0.8389, 0.7354, 0.7679], ["Al", 0.7398, 0.5258, 0.7186], ["O", 0.9615, 0.3727, 0.6958], ["Zn", 0.8577, 0.1825, 0.9374], ["Zn", 0.4864, 0.9975, 0.652], ["O", 0.0684, 0.5956, 0.7562], ["Zn", 0.0782, 0.8469, 0.5488], ["O", 0.099, 0.0054, 0.6532], ["O", 0.5949, 0.059, 0.5368], ["O", 0.147, 0.1581, 0.9806], ["O", 0.772, 0.2329, 0.8144], ["Zn", 0.7046, 0.7147, 0.5483], ["O", 0.6349, 0.8609, 0.7608], ["O", 0.6303, 0.6465, 0.9776], ["O", 0.2125, 0.7841, 0.9257], ["O", 0.8462, 0.4319, 0.5068], ["Zn", 0.435, 0.5075, 0.8809], ["O", 0.3309, 0.2676, 0.6084], ["O", 0.9788, 0.137, 0.7065], ["Al", 0.2527, 0.9466, 0.7571], ["Zn", 0.5306, 0.0735, 0.8566], ["Zn", 0.5827, 0.2114, 0.7973], ["O", 0.6669, 0.6411, 0.5986], ["O", 0.4978, 0.8829, 0.6105], ["O", 0.8943, 0.5606, 0.5691], ["O", 0.1322, 0.6172, 0.4334], ["O", 0.7268, 0.8881, 0.8322], ["Zn", 0.1186, 0.0593, 0.8187], ["O", 0.9192, 0.7357, 0.6321], ["Zn", 0.4807, 0.8996, 0.9046], ["O", 0.3498, 0.3821, 0.9773], ["Zn", 0.9568, 0.1231, 0.4886], ["Zn", 0.0095, 0.3345, 0.9098], ["Zn", 0.4373, 0.4514, 0.8021], ["Zn", 0.3068, 0.2256, 0.5043], ["O", 0.4394, 0.7483, 0.7187], ["Zn", 0.9301, 0.2067, 0.6126], ["O", 0.0093, 0.947, 0.9274], ["Zn", 0.8516, 0.1561, 0.777], ["Zn", 0.7739, 0.3292, 0.5403], ["O", 0.487, 0.6077, 0.6594], ["O", 0.062, 0.3949, 0.5969], ["O", 0.3307, 0.5689, 0.9104], ["O", 0.8542, 0.0215, 0.8781], ["Zn", 0.3543, 0.6879, 0.7632], ["O", 0.2101, 0.3724, 0.6636], ["O", 0.8602, 0.4768, 0.6344], ["Zn", 0.1713, 0.9351, 0.9285], ["Zn", 0.1304, 0.6694, 0.4829], ["Zn", 0.0486, 0.5554, 0.8636], ["O", 0.8614, 0.8711, 0.9903], ["Zn", 0.3289, 0.3886, 0.5727], ["O", 0.5084, 0.5541, 0.8369], ["O", 0.8421, 0.7918, 0.5471], ["O", 0.0083, 0.2632, 0.5117], ["O", 0.4245, 0.7947, 0.7953], ["O", 0.2365, 0.8063, 0.7425], ["O", 0.8611, 0.5925, 0.6991], ["Al", 0.1521, 0.4561, 0.6288], ["Al", 0.2178, 0.342, 0.8547], ["Zn", 0.547, 0.4636, 0.6597], ["O", 0.0148, 0.1454, 0.7853], ["O", 0.7254, 0.9119, 0.6151], ["O", 0.6356, 0.7843, 0.6715], ["O", 0.6494, 0.6151, 0.8944], ["Zn", 0.3465, 0.6249, 0.6349], ["Zn", 0.6107, 0.9711, 0.5796], ["O", 0.7325, 0.6745, 0.4659], ["Zn", 0.1029, 0.2906, 0.7967], ["O", 0.9949, 0.8341, 0.7177], ["Zn", 0.9155, 0.5928, 0.7601], ["O", 0.4835, 0.0024, 0.4737], ["Al", 0.8028, 0.8907, 0.8729], ["O", 0.0595, 0.1547, 0.5927], ["Zn", 0.5437, 0.3534, 0.5037], ["O", 0.5284, 0.1925, 0.9604], ["O", 0.243, 0.9893, 0.5912], ["O", 0.3414, 0.1977, 0.9087], ["Zn", 0.6223, 0.3201, 0.7291]]}, "definitions": "The barrier for holes is the channel's valence edge less the insulator's, and that for electrons is the insulator's conduction edge less the channel's. By our own rule, the glass's valence edge passes over one filled level for every 20 anions, which in oxides usually puts it 0.2 to 0.7 eV under the highest, and with nitrogen can put it further. Its conduction edge passes over up to as many empty levels that are spread over fewer than ten atoms.", "run_times": ["r²SCAN and HSE06 on the channel's crystal in our DFT code (8 atoms): 64 s on 16 vCPUs (AMD EPYC).", "melt, quench and vibrations of the glass with PET-MAD, 6 runs (147 atoms): 2,968 to 3,508 s each on 4 vCPUs (AMD EPYC, Intel Xeon).", "r²SCAN relaxation of the glass in our DFT code, 6 runs (147 atoms): 330 to 1,006 s each on 16 vCPUs (Intel Xeon).", "levels of the glass in our DFT code, once with HSE06 and twice with dielectric-dependent PBE0, 6 runs (147 atoms): 983 to 1,627 s each on 16 vCPUs (Intel Xeon).", "melt and quench of the insulator on the channel with PET-MAD, 10 runs (310 atoms): 1,059 to 1,862 s each on 16 vCPUs (AMD EPYC, Intel Xeon).", "r²SCAN relaxation of the stack in our DFT code, 10 runs (310 atoms): 411 to 1,276 s each on 16 vCPUs (AMD EPYC, Intel Xeon)."]}